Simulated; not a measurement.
{"formula": "C16H15NO", "space_group": "P1", "property": "spin–orbit splittings at the band edges", "method": {"name": "r²SCAN with spin–orbit coupling", "program": "dft", "known_error": "In our tests on 11 semiconductors with no atom heavier than tellurium, r²SCAN's split-off energies were typically 5% under the measured ones (in Carrier and Wei, arXiv:cond-mat/0403409), while its gaps are usually too narrow, and its spin splittings have had only one test against measurement (Sakano et al., arXiv:1205.3005)."}, "notes": ["The bands, and so the gap, were made self-consistent with spin–orbit coupling, with no atom moved.", "Coordinates of k are in the reciprocal axes of the conventional cell.", "The remaining notes are on the crystal's structure and ground state.", "In a crystal of molecules, the gap in r²SCAN+rVV10 was typically 35 to 45% narrower than by G₀W₀ in our tests."], "caution": "The crystal's structure or ground state is in some doubt; see the notes after the results.", "values": {"r²SCAN_gap_without_the_coupling_eV": 3.87, "r²SCAN_gap_with_the_coupling_eV": 3.87, "valence_top_at": "zone-boundary point k = (0.5, 0, −0.5)", "conduction_bottom_at": "zone-boundary point k = (0, 0, 0.5)", "valence_spin_splitting_meV": 0, "valence_spin_splitting_coefficient_α_eV_Å": "under 0.05", "conduction_spin_splitting_meV": 0, "conduction_spin_splitting_coefficient_α_eV_Å": "under 0.05"}, "structure": {"cell": {"a": 4.391, "b": 11.469, "c": 12.099, "alpha": 100.86, "beta": 94.56, "gamma": 97.52}, "sites": [["C", "1a", 0, 0, 0], ["C", "1a", 0.0132, 0.3144, 0.9514], ["C", "1a", 0.0258, 0.4962, 0.8786], ["C", "1a", 0.0645, 0.8063, 0.0394], ["C", "1a", 0.1829, 0.2675, 0.8659], ["C", "1a", 0.1942, 0.4491, 0.7925], ["C", "1a", 0.2223, 0.0548, 0.0893], ["C", "1a", 0.2725, 0.3344, 0.7862], ["C", "1a", 0.2887, 0.8607, 0.1288], ["C", "1a", 0.3067, 0.485, 0.4018], ["C", "1a", 0.3252, 0.3629, 0.3791], ["C", "1a", 0.3668, 0.9847, 0.1533], ["C", "1a", 0.3632, 0.9443, 0.7392], ["C", "1a", 0.3739, 0.8763, 0.62], ["C", "1a", 0.4302, 0.7474, 0.6182], ["C", "1a", 0.4595, 0.7433, 0.4153], ["C", "1a", 0.488, 0.5602, 0.4943], ["C", "1a", 0.5229, 0.3155, 0.4482], ["C", "1a", 0.5958, 0.9359, 0.5517], ["C", "1a", 0.6345, 0.8681, 0.4465], ["C", "1a", 0.6851, 0.5129, 0.5646], ["C", "1a", 0.7004, 0.3908, 0.5411], ["C", "1a", 0.699, 0.4199, 0.1431], ["C", "1a", 0.7608, 0.0509, 0.5875], ["C", "1a", 0.7513, 0.4864, 0.0478], ["C", "1a", 0.8332, 0.9153, 0.3767], ["C", "1a", 0.8883, 0.6178, 0.0932], ["C", "1a", 0.9204, 0.8759, 0.9746], ["C", "1a", 0.9335, 0.4288, 0.9581], ["C", "1a", 0.9601, 0.098, 0.5177], ["C", "1a", 0.9412, 0.6201, 0.892], ["C", "1a", 0.9944, 0.031, 0.4123], ["H", "1a", 0.0907, 0.1872, 0.5458], ["H", "1a", 0.0888, 0.6749, 0.847], ["H", "1a", 0.1511, 0.0671, 0.3582], ["H", "1a", 0.1492, 0.5222, 0.3491], ["H", "1a", 0.143, 0.8665, 0.5732], ["H", "1a", 0.182, 0.3046, 0.3075], ["H", "1a", 0.2502, 0.1794, 0.8632], ["H", "1a", 0.2038, 0.8936, 0.7834], ["H", "1a", 0.2695, 0.5031, 0.7323], ["H", "1a", 0.2847, 0.1517, 0.1089], ["H", "1a", 0.2184, 0.7448, 0.3842], ["H", "1a", 0.2857, 0.0302, 0.7365], ["H", "1a", 0.4107, 0.2991, 0.7208], ["H", "1a", 0.4032, 0.8054, 0.1771], ["H", "1a", 0.5456, 0.0263, 0.2215], ["H", "1a", 0.5418, 0.2207, 0.4302], ["H", "1a", 0.5607, 0.6892, 0.3478], ["H", "1a", 0.5905, 0.9607, 0.7878], ["H", "1a", 0.5244, 0.4913, 1.0043], ["H", "1a", 0.5621, 0.3319, 0.1106], ["H", "1a", 0.5766, 0.4701, 0.2061], ["H", "1a", 0.7364, 0.1041, 0.6696], ["H", "1a", 0.7018, 0.6166, 0.856], ["H", "1a", 0.7438, 0.8333, 0.9058], ["H", "1a", 0.8288, 0.5721, 0.6352], ["H", "1a", 0.8579, 0.3548, 0.5948], ["H", "1a", 0.8669, 0.861, 0.2961], ["H", "1a", 0.9178, 0.4073, 0.1855], ["H", "1a", 0.8837, 0.0537, 0.9503], ["H", "1a", 0.9441, 0.262, 1.0134], ["O", "1a", 0.4272, 0.7035, 0.7034], ["O", "1a", 0.9006, 0.6643, 0.1938], ["N", "1a", 0.4723, 0.6851, 0.5142], ["N", "1a", 0.9819, 0.6794, 0.0126]], "relaxed_in": "r²SCAN+rVV10", "starting_structure": "a measured one from the Crystallography Open Database"}, "ground_state": {"method": "r²SCAN+rVV10", "program": "dft", "energy_above_hull_meV_per_atom": 152, "magnetic_order": "none"}, "notes_on_the_results": {"notes": ["Without the coupling, neither edge is a threefold level that lies clear of the other bands, so no split-off energy is given.", "Spins at the valence edge: the band's two branches lie within 1 meV of each other. Near the zone-boundary point k = (0.5, 0, −0.5) they have no splitting that is linear in k, or one with a coefficient under 0.05 eV Å.", "Spins at the conduction edge: the band's two branches lie within 1 meV of each other. Near the zone-boundary point k = (0, 0, 0.5) they have no splitting that is linear in k, or one with a coefficient under 0.05 eV Å.", "The remaining notes are on the crystal's structure and ground state.", "Its volume ends 7% smaller and its cell's a ends 6% shorter than in the measured structure from which it began. The calculation leaves out thermal and zero-point expansion."]}, "run_times": {"this_property": ["r²SCAN single point, 2 runs (66 atoms): 10 s (20 k-points) and 31 s (81 k-points) on 16 vCPUs (AMD EPYC).", "r²SCAN single point with band energies, 2 runs (66 atoms, 20 k-points): 34 s (bands at 45 k-points) and 73 s (bands at 105 k-points) on 16 vCPUs.", "r²SCAN+SOC single point with band energies (66 atoms, 20 k-points, with a search for the band edges over many further k-points): 1.9 min on 16 vCPUs (AMD EPYC).", "Together these used 70 vCPU-minutes."]}}